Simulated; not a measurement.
{"formula": "TiCr2Mn3", "space_group": "P4/mmm", "property": "optical response and colour of a metal", "method": {"name": "r²SCAN", "program": "dft", "known_error": "In our tests on 21 metals, its reflectance near 633 nm missed the measured one by 4 percentage points in the median, but by 19 to 28 in copper, TiN and AuAl₂, and in an earlier test by 38 in VN."}, "notes": ["The spectrum is that of independent particles, without local fields or spin–orbit coupling. The free electrons' damping isn't calculated, but taken as 0.1 eV. The transitions between bands are smeared by 0.1 eV, and their lifetimes, which would smooth peaks and dips, are left out.", "A reflectance is a flat surface's at normal incidence, and the colour is that of its mirror reflection in daylight. They and ε are means over polarisations. The film is free-standing and has that mean ε, and the sunlight is AM1.5G. The sphere is far smaller than the wavelength, and a value for a range is a mean over photon energy. The dip is the lowest clear local minimum from 390 to 750 nm, and its place is only rough.", "These are the figures of the magnetic order that is given, and can change much with that order. The plasma energy and colour can be far off if the moments are false.", "The lowest plasmon is taken as the first energy at which ε₁ rises through zero with an ε₂ under 2, or under 5 if that zero is sharp. The strongest peak of energy loss can lie far higher. Over 8 eV ε₁ often grazes zero, so the plasmon can be many eV wide, and another zero could have counted. Its energy hasn't been tested against measurement.", "The remaining notes are on the crystal's structure and ground state.", "r²SCAN puts the magnetic metals Cr, Fe and Co too low in energy beside many of their compounds, so one that has been made can seem unstable, most of all where that element is among its competing phases.", "r²SCAN can give a metal moments that are too large, or that the real one lacks, and can choose the wrong order.", "r²SCAN's large moments on Cr or Mn made several metals' volumes over 5% too large in our tests."], "structure": {"cell": {"a": 3.016, "c": 9.37}, "sites": [["Ti", "1a", 0, 0, 0], ["Cr", "2g", 0, 0, 0.3371], ["Mn", "1d", 0.5, 0.5, 0.5], ["Mn", "2h", 0.5, 0.5, 0.175]], "relaxed_in": "r²SCAN", "starting_structure": "a calculated one from the Alexandria database"}, "values": {"unscreened_plasma_energy_of_free_electrons_eV": 5.01, "least_unscreened_plasma_energy_over_polarisations_eV": 4.49, "polarisation_of_plasmon_and_onset": "across c", "lowest_plasmon_eV": 15.83, "interband_onset_eV": null, "reflectance_percent": {"450 nm": 41, "550 nm": 40, "633 nm": 42, "650 nm": 42}, "permittivity_at_633_nm": {"ε1": 3.0, "ε2": 12}, "dip_in_reflectance": {"wavelength_nm": 490, "reflectance_percent": 38}, "interband_ε2": {"0.5 eV": 30, "0.75 eV": 23, "1 eV": 17, "1.25 eV": 19, "1.5 eV": 18, "2 eV": 12, "3 eV": 16, "5 eV": 10}, "colour_CIELAB": {"L*": 70, "a*": 3, "b*": 0, "C*": 3}, "sunlight_absorbed_by_an_opaque_piece_percent": 47, "daylight_through_a_10_nm_film_percent": 35, "width_of_hyperbolic_range_eV": 0.0, "absorption_of_a_small_sphere_in_water_um2_per_um3": {"400 to 700 nm": 14, "700 to 1350 nm": 7.7}, "mean_interband_ε2_from_800_to_2500_nm": 20}, "ground_state": {"method": "r²SCAN", "program": "dft", "energy_above_hull_meV_per_atom": 7, "magnetic_order": "ferrimagnetic"}, "notes_on_the_results": {"notes": ["The free electrons' plasma energy is 5.01 eV (5.3 across c and 4.5 along c). The plasmon is given for light polarised across c, where the crystal conducts best. That polarisation's ε₁ first rises through zero at 1.87 eV, but with an ε₂ of 10 that is too damped to count as a plasmon. The lowest zero that is sharp, or has little loss, is the plasmon at 15.83 eV.", "Up to 8 eV, the mean ε₂ of the transitions between bands has a local peak of 18 at 3.7 eV. For light polarised across c, the ε₂ of the transitions between bands is already over 1 at 0.3 eV, the lowest energy that is looked at, so no onset is given. A clear window, in which it stays under 1 just above the plasmon, is looked for only where the plasmon lies under 5 eV.", "At 633 nm, depending on the polarisation, it reflects 40% across c and 45% along c, a contrast of 5 points.", "Between 0.5 and 5 eV, a small sphere of it in water absorbs with its most prominent peak at 1.84 eV, where its cross-section for each volume is 15 μm² per μm³ and ε is −0.62 + 11i for the polarisation that absorbs most. By 5 eV that cross-section has risen further, to 50. The sphere's plasmon needs ε₁ near −3.5 and a small ε₂.", "From 0.96 eV to 1.86 eV, ε₁ is negative for one polarisation and positive for another, and that is the widest of several such stretches. But to count as hyperbolic it has to be larger in size than ε₂ in both, and no such range is 0.05 eV wide. Within that stretch it comes nearest at 1.12 eV, where ε is −11 + 18i across c and 5.8 + 23i along c."]}, "run_times": {"this_property": ["r²SCAN single point with independent-particle optics (6 atoms, 1,014 k-points, 507-point k-mesh for the optics, 105 bands, k·p interpolation between the k-points, spin-polarised): 2.0 min on 4 vCPUs (AMD EPYC)."]}}